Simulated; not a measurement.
{"formula": "MnWO4", "space_group": "P2/c", "property": "the optical frequencies, with the atoms that move in each", "method": {"name": "lattice dynamics at Γ, starting from the crystal as relaxed in vdW-DF3-opt2", "program": "VASP 6.6.1", "run_in": "vdW-DF3-opt2", "as_run": ["VASP calculated the vibrations at Γ from displacements in vdW-DF3-opt2, for the relaxed crystal, in its magnetic order."], "in_general": "The harmonic frequencies at the zone centre of the primitive cell are calculated in the ground state's own method and magnetic order, for a metal or an insulator. They leave out the longitudinal shift, anharmonicity and the rest of the zone, so they can't show that a crystal is stable. Against 15 or more crystals' measurements, r²SCAN's and HSE06's highest frequency was typically 2 or 3% off, more if soft. Our DFT code gives the force constants, or VASP the forces on displaced atoms, from which our own scripts take them. The scripts impose the crystal's symmetry and the acoustic sum rule, and find the modes."}, "notes": ["VASP calculated the vibrations at Γ from displacements in vdW-DF3-opt2, for the relaxed crystal, in its magnetic order."], "structure": {"cell": {"a": 4.728, "b": 5.727, "c": 4.991, "beta": 91.02}, "sites": [["Mn", "2e", 0, 0.1758, 0.25], ["W", "2f", 0.5, 0.678, 0.25], ["O", "4g", 0.2422, 0.1237, 0.5993], ["O", "4g", 0.283, 0.3936, 0.0627]], "relaxed_in": "vdW-DF3-opt2", "starting_structure": "a measured one from the Crystallography Open Database"}, "values": {"lowest_optical_vibration_at_Γ_in_cm⁻¹": 97, "highest_vibration_at_Γ_without_the_longitudinal_shift_in_cm⁻¹": 782}, "notes_on_the_results": {"notes": ["Optical vibrations at Γ in cm⁻¹, each with the element that has the largest share of its kinetic energy: 97 (83% W), 126 (61% W), 160 (50% Mn), 162 (45% O), 178 (64% O), 182 (80% Mn), 184 (56% Mn), 199 (65% Mn), 217 (66% Mn), 237 (86% O), 264 (69% O), 268 (97% O), 280 (43% O), 289 (59% O), 301 (72% O), 304 (96% O), 327 (90% O), 331 (98% O), 363 (91% O), 387 (97% O), 413 (99% O), 440 (97% O), 456 (96% O), 484 (99% O), 519 (99% O), 521 (89% O), 624 (97% O), 626 (96% O), 651 (98% O), 710 (90% O), 734 (92% O), 779 (99% O), 782 (96% O). In a polar crystal these are the transverse frequencies.", "Each element's frequency in cm⁻¹, if one of its atoms moved in every primitive cell, all in step, with the other atoms held, as a root mean square over sites and directions: Mn 203, W 238 and O 480. The root mean square of all the frequencies at Γ, with the three acoustic ones as zero, is 412 cm⁻¹."]}, "run_times": {"this_calculation": ["VASP, vdW-DF3-opt2 forces in one displaced cell for Γ phonons, 18 runs (24 atoms, 90 k-points, spin-polarised): 15 to 34 min each on 16 vCPUs, summing to 6.7 h."]}}